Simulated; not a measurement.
{"formula": "Cs2YNpS4", "space_group": "P2/m", "property": "magnetic ground state among collinear orders", "method": {"name": "r²SCAN+rVV10", "program": "dft", "known_error": "On compounds of Ce, Yb and the actinides in our tests, it told rightly whether a magnet has a net moment or is an antiferromagnet in 29 of 41, and gave moments to 30 of 43 that have no magnetic order."}, "notes": ["The moments are spins alone, and a site's is that within a sphere whose radius is about 0.4 of its atom's shortest bond.", "The values with spin–orbit coupling rest on a further run, with no atom moved and the spins started along c. All the others leave it out. A small change in an actinide's spin doesn't show that the coupling matters little.", "A partly filled 5f shell has several states in r²SCAN, and a calculation can end in one that is up to 0.1 eV per atom above the lowest, with another gap and another ranking of the magnetic orders.", "The moments on neptunium are the spins alone, without the orbital moment, which opposes the spin and is usually as large or larger. The real moments on neptunium, and their order, may be quite different, or they may vanish.", "The fillings of the 5f orbitals in these states weren't compared, so some of the difference between them may not be a coupling of the spins.", "r²SCAN puts the filled 5f levels of neptunium too high and the empty ones too low, so the real gap may be much wider than r²SCAN's.", "With spin–orbit coupling a gap in r²SCAN+rVV10 is usually too narrow, so it needn't be nearer the real one than the gap without."], "caution": "Some of these results are doubtful; see the notes after them.", "structure": {"cell": {"a": 7.147, "b": 4.127, "c": 8.359, "beta": 106.53}, "sites": [["Cs", "1a", 0, 0, 0], ["Cs", "1e", 0.5, 0.5, 0], ["Y", "1f", 0, 0.5, 0.5], ["Np", "1g", 0.5, 0, 0.5], ["S", "2m", 0.2223, 0, 0.6835], ["S", "2n", 0.2659, 0.5, 0.3154]], "relaxed_in": "r²SCAN+rVV10", "starting_structure": "a calculated one from the Alexandria database"}, "values": {"magnetic_order": "antiferromagnetic", "kind_of_order_is_decided_in_this_method": true, "net_moment_μB_per_formula_unit": 0.0, "site_moments_μB": {"Np": [3.62, -3.62]}, "with_spin_orbit": {"sizes_of_spin_moments_μB": {"Np": 3.47}}, "without_it_on_the_same_k_points": {"sizes_of_spin_moments_μB": {"Np": 3.62}}, "list_of_orders": [{"order": "the ground state's order (spins opposed in all of the Np–Np pairs at 4.13 Å, none at 7.13 Å and all at 8.36 Å)", "energy_meV_per_magnetic_atom": -181}, {"order": "spins opposed in all of the Np–Np pairs at 4.13 Å, none at 7.13 Å and none at 8.36 Å", "energy_meV_per_magnetic_atom": -181}, {"order": "spins opposed in all of the Np–Np pairs at 4.13 Å, all at 7.13 Å and all at 8.36 Å", "energy_meV_per_magnetic_atom": -181}, {"order": "spins opposed in all of the Np–Np pairs at 4.13 Å, all at 7.13 Å and none at 8.36 Å", "energy_meV_per_magnetic_atom": -181}, {"order": "parallel spins", "energy_meV_per_magnetic_atom": 0}]}, "ground_state": {"method": "r²SCAN+rVV10", "program": "dft", "energy_above_hull_meV_per_atom": 5}, "notes_on_the_results": {"notes": ["By their coarse meshes of k-points, the list's energies can be several meV off.", "Spins are opposed in all of the Np–Np pairs at 4.13 Å. The spins form alternating (011) layers, 3.7 Å apart.", "This is the lowest state found from eight collinear starts. The list's distances and energies, per Np, are from rougher runs with fewer k-points, on the structure relaxed from parallel spins. With the two compared states relaxed and with the full k-points, this state lies 194 meV per Np below parallel spins. The list leaves out further states, from −1.0 up. In the list, the state at 0 is a metal."]}}